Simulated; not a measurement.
{"material": "amorphous Ge₁₈Te₅₂S₃₀", "nominal_atomic_percent": {"Ge": 18.0, "S": 30.0, "Te": 52.0}, "how_its_cells_were_made": "A learned potential (a NEP) cooled 6 melts of about 100 atoms (starting temperature 1200 K) at 0.7 K/ps, under 0.3 GPa, and another, PET-MAD, annealed them. VASP, in r²SCAN+rVV10 without spin, then relaxed each glass's atoms and volume at 0 K. The melts were cooled under a load, which was chosen to bring six trial glasses near their measured densities. So fast a quench leaves more disorder than a real glass has, and the composition may really crystallise or unmix.", "caution": "Some of these results are doubtful; see the notes after them.", "cells": 5, "density": {"method": "The volume that VASP's r²SCAN+rVV10 gave after the learned potential's quench.", "known_error": "It was about 4% under the measured density in 32 chalcogenide glasses and films.", "g_per_cm3": 4.59}, "thermal_conductivity": {"method": "Calculated by the harmonic theory of Allen and Feldman, in r²SCAN+rVV10 without spin, by our plane-wave PAW DFT code. That relaxed each cell's atoms again at its volume, to 0.003 eV/Å, and found its force constants by perturbation theory, at 300 eV and Γ. They were interpolated to 4×4×4 wavevectors. The long-ranged forces of the Born charges are left out in every cell, where the filled and empty levels at that k-point, which may be a defect's, lie within 0.5 eV, and the levels there are smeared by 0.05 eV. A mode's diffusivity sums its couplings to the others by the heat flux, and we gave that sum's delta function a Gaussian's standard deviation of 0.38 to 0.39 meV, which is four spacings of the lower half of the modes. The modes have Bose–Einstein statistics, and the structure is frozen at every temperature. Anharmonicity, the long free paths of sound waves, any electrons' heat and a film's interfaces are left out.", "known_error": "It usually reads low, and it failed its check on changes. For about 35 chalcogenide glasses and films at room temperature, it gave a median of about 0.75 of the measured value, and 0.6 to 1.15 for eight in ten. Most bulk selenides read about 0.7, as did Ge₂Sb₂Te₅, the best-measured film, while one laboratory's films and two Te-rich glasses mostly read high. It followed the changes among bulk Ge–Ga–Se glasses, but among like tellurides it did worse than assuming none. Other temperatures are unchecked, and many such glasses soften or crystallise below 600 K.", "numerical_tests": "In tests on about ten chalcogenide cells, another k-point moved the value at 300 K by up to 4%, and the recommended 500 eV by about 1% at most. Leaving out the Born charges' forces lowered it by 2 to 6%. VASP's force constants, with our own sum, gave 7% more in one cell. Twice the atoms moved GeSe₂'s by −1 ± 3%.", "cautions": ["Some of these results are doubtful; see the notes after them."], "at_300_k_w_per_m_k": 0.133, "its_standard_error_over_the_cells": 0.003, "by_cell_at_300_k_w_per_m_k": {"1": 0.131, "2": 0.133, "3": 0.122, "4": 0.135, "5": 0.143}, "thermal_diffusivity_at_300_k_mm2_per_s": 0.11, "by_temperature_w_per_m_k": {"100 K": 0.12, "150 K": 0.127, "200 K": 0.13, "250 K": 0.132, "300 K": 0.133, "400 K": 0.134, "500 K": 0.134, "600 K": 0.135}, "notes_on_the_results": {"cautions": ["In cells 1 and 3, some interpolated modes away from Γ are imaginary, and are left out."]}}, "minimum_thermal_conductivity": {"method": "Cahill and Pohl's formula, for comparison, with the speeds of sound from Voigt's averages of VASP's r²SCAN+rVV10 elastic constants. For those a learned potential proposed how the ions follow a strain.", "known_error": "It reads high. For about 35 chalcogenides, the value at 300 K was a median 1.3 times the measured one, and 1.1 to 2.1 for eight in ten. Such cells' Young's moduli average about 14% under the measured ones, so the speeds are probably a little low.", "longitudinal_and_transverse_speeds_km_per_s": [2.31, 1.29], "at_300_k_w_per_m_k": 0.26, "at_high_temperature_w_per_m_k": 0.27}, "thermodynamics": {"method": "Our harmonic sums over the same r²SCAN+rVV10 modes of our DFT code, at constant volume.", "known_error": "They weren't checked against measurements. They leave out anharmonicity, expansion, the glass transition and the configurational entropy.", "heat_capacity_j_per_g_k": {"100 K": 0.193, "150 K": 0.226, "200 K": 0.245, "250 K": 0.256, "300 K": 0.262, "400 K": 0.269, "500 K": 0.273, "600 K": 0.275}, "vibrational_entropy_at_300_k_j_per_k_and_mole_of_atoms": 42.0, "zero_point_energy_mev_per_atom": 28.3}, "vibrations": {"method": "Our sums over the same harmonic r²SCAN+rVV10 modes and Allen–Feldman diffusivities of our DFT code, with the cells pooled. A participation ratio is 1 where all atoms share a mode's energy equally.", "known_error": "They weren't checked against measurements. In four cells of various glasses, VASP's wavenumbers agreed within about 5 cm⁻¹ (root mean square). So small a cell describes the lowest band poorly, and overstates a localised mode's participation ratio.", "columns": ["per cent of the modes", "their mean diffusivity in mm²/s", "per cent of the conductivity at 300 K", "their mean participation ratio at Γ"], "by_wavenumber_per_cm": {"0 to 50": [19.3, 0.264, 49.1, 0.36], "50 to 100": [25.2, 0.134, 32.3, 0.35], "100 to 150": [17.6, 0.068, 11.3, 0.24], "150 to 200": [14.0, 0.033, 4.2, 0.16], "200 to 250": [3.9, 0.007, 0.2, 0.06], "250 to 300": [0.8, 0.002, 0.0, 0.02], "300 to 350": [6.2, 0.017, 0.8, 0.09], "350 to 400": [9.3, 0.025, 1.7, 0.13], "400 to 450": [3.6, 0.011, 0.3, 0.09]}}, "notes_on_the_results": {"caution": ["Some or all of this glass's cells have partly unmixed, into domains about as wide as a cell. So the values can depend on the cell's size, and needn't be a uniform glass's. "], "remarks": ["One melt gave no relaxation. The relaxation stalled."]}, "run_times": ["r²SCAN+rVV10 relaxation, perturbation theory and Allen–Feldman sums in our DFT code, 5 runs (100 atoms): 631 to 1,006 s each on 16 vCPUs (AMD EPYC)."]}